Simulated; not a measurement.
{"formula": "MnO", "space_group": "Fm-3m", "property": "the paramagnet's gap, local moment and mass enhancement, from its frontier d bands alone", "method": {"name": "DMFT on the frontier bands, starting from the crystal as relaxed in r²SCAN+U (U = 1.7 eV on Mn)", "program": "w2dynamics 1.1.5; Quantum ESPRESSO 7.5; our DFT code; TRIQS 4.0.2", "settings": {"bands": "r2scan", "kelvin": 600}, "run_in": "r²SCAN+DMFT on the frontier bands at 600 K", "in_general": "Dynamical mean-field theory, by quantum Monte Carlo without magnetic order, on only the r²SCAN d bands at the Fermi level, which must stand apart. U and J come from the constrained RPA, raised by 15% (PBEsol's by 30%) where only some d orbitals count. Only density–density terms are kept. Correlations between atoms, spin–orbit coupling and other bands, which may narrow a gap, are left out. Quantum ESPRESSO gives the bands, our DFT code U and J, w2dynamics the impurity's solution, and TRIQS the lattice sums. Our own scripts choose the bands, run the loop, fit the self-energy, and derive gaps, masses and γ."}, "caution": "Some of these results are doubtful; see the notes after them.", "values": {"paramagnet's_state_by_DMFT_on_the_frontier_bands_(insulator_semimetal_bad_metal_damped_metal_or_Fermi_liquid)": null, "paramagnet's_gap_by_DMFT_on_the_frontier_bands_in_eV": null, "gap_clear_of_the_other_bands_in_DMFT_on_the_frontier_bands": null, "mass_enhancement_by_DMFT_on_the_frontier_bands": null, "electronic_heat_capacity_coefficient_γ_by_DMFT_on_the_frontier_bands_per_formula_unit_in_mJ/(mol_K²)": null, "paramagnet's_lasting_local_moment_along_one_axis_by_DMFT_on_the_frontier_bands_in_μB": null, "instantaneous_local_moment_along_one_axis_by_DMFT_on_the_frontier_bands_in_μB": null}, "structure": {"cell": {"a": 4.442}, "sites": [["Mn", "4a", 0, 0, 0], ["O", "4b", 0.5, 0.5, 0.5]], "relaxed_in": "r²SCAN+U (U = 1.7 eV on Mn)", "starting_structure": "a measured one from the Crystallography Open Database"}, "notes_on_the_results": {"notes": ["DMFT of the paramagnet at 600 K, by w2dynamics and TRIQS on Mn's d bands alone, which in Quantum ESPRESSO's r²SCAN (with PBEsol's pseudopotentials) without spin are 4.80 eV wide and hold 5 electrons in five orbitals on each Mn. The constrained RPA, by our DFT code, gives U = 5.5 and J = 0.57 eV. Without spin, r²SCAN split the d orbitals of the high-spin salts Li₆MnCl₈, MnPS₃ and CoCl₂ about twice as far as PBEsol did. With five electrons that lowers the cost of moving one, and can give a false low spin.", "The loop did not settle: the Monte Carlo's chains were in different spin states of Mn. That happens close to a Mott transition or a change of spin state, and in a lightly doped Mott insulator. The state and numbers below are only those of its last iterations, and don't count as results.", "The paramagnet is an insulator, with a gap of 4.2 eV, where the bands have none. That counts these bands alone. In r²SCAN the nearest others lie 3.9 eV below the Fermi level and 0.9 eV above it, so some may fall within the gap and narrow it.", "The number of electrons on each Mn fluctuates by ±0.17. Electrons in each orbital, lowest level first: t₂g 1.00 × 3; eg 1.00 × 2. The bands have 1.64 and 0.04.", "Its moment is 4.97 μB at any instant, as a root mean square along one axis, and 4.97 μB of that lasts rather than being screened. The states peak at roughly −4.4, −2.4, +3.1 and +4.6 eV from the middle of the gap."]}, "run_times": {"this_calculation": ["Quantum ESPRESSO, r²SCAN ground state and orbital-projected bands (2 atoms): 20 s on 16 vCPUs (AMD EPYC)."]}}